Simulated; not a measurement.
{"formula": "Y6AgIn", "space_group": "I4/mmm", "property": "orbital make-up of the electronic states", "method": {"name": "r²SCAN, with Löwdin's projections of the states", "program": "our DFT code", "known_error": "In our tests on 61 crystals, our DFT code and VASP agreed within 0.05 eV on a centre and 1 point on a share nine times in ten, but another choice of orbitals often changes a share by 10 to 60% of itself, and typically moves a centre by 0.1 eV, or by 0.3 for an early metal's d and 0.7 for a metal's p."}, "notes": ["Our DFT code projects the states on free atoms' orbitals, made orthogonal by Löwdin's method, and our own script averages over energy, so counts and shares are approximate.", "A shell's centre is the mean energy of the middle 80% of its filled states, over all its element's atoms, and its marks are the means around their 10% and 90% points. Its count includes its share of the bonds, so a formally empty shell has one too.", "Energies are from the Fermi level, and states are counted down to −12 eV, or −17 for Y 4d, In 5s and In 5p. A shell may have gaps between its marks, so its centre is a mean and needn't be a level. Weight in a distant band can pull a mark far out, and the centre too.", "Densities of states are of both spins, and are converged to about 5%, except beside narrow peaks and in dips. Those at the Fermi level are averaged over about 0.1 eV, so beside a steep edge they take in its tail.", "The rest of the states lies in shells that aren't named, such as most elements' outer s, or in no orbital, as between the atoms. Most metals' empty p shells aren't projected on, so their neighbours' counts and shares take in part of that weight.", "The d shell of Y is wide enough to take in part of the neighbours' states, so its weight in the filled states and at the Fermi level can be too high.", "These states are calculated without spin–orbit coupling, which would split In 5p."], "caution": "The crystal's structure or ground state is in some doubt; see the notes after the results.", "values": {"filled_shells": {"Y 4d": {"electrons_per_atom": 2.0, "centre_eV": -1.04, "lower_mark_eV": -3.1, "upper_mark_eV": -0.2}, "Ag 4d": {"electrons_per_atom": 9.8, "centre_eV": -4.83, "lower_mark_eV": -4.9, "upper_mark_eV": -4.6}, "In 5s": {"electrons_per_atom": 1.2, "centre_eV": -5.67, "lower_mark_eV": -6.4, "upper_mark_eV": -3.2}, "In 5p": {"electrons_per_atom": 2.7, "centre_eV": -1.63, "lower_mark_eV": -3.8, "upper_mark_eV": -0.3}}, "states_at_the_fermi_level_per_eV_per_atom": 0.53, "mean_states_per_eV_per_atom_in_ranges_from_the_fermi_level": {"−1.5 to 0 eV": 0.99, "−0.3 to 0 eV": 0.95, "0 to 0.3 eV": 0.37, "0 to 1.5 eV": 0.97}, "shares_at_the_fermi_level_percent": {"Y 4d": 74, "In 5p": 13, "Ag 4d": 1, "the rest": 12}, "states_at_the_fermi_level_per_eV_per_atom_of_its_element": {"Y 4d": 0.52, "Ag 4d": 0.041, "In 5s": 0.006, "In 5p": 0.53}}, "structure": {"cell": {"a": 5.324, "c": 16.573}, "sites": [["Y", "4e", 0, 0, 0.2518], ["Y", "8g", 0, 0.5, 0.109], ["Ag", "2a", 0, 0, 0], ["In", "2b", 0, 0, 0.5]], "relaxed_in": "r²SCAN", "starting_structure": "a calculated one from the Alexandria database"}, "ground_state": {"method": "r²SCAN", "program": "our DFT code", "energy_above_hull_meV_per_atom": 41, "magnetic_order": "antiferromagnetic"}, "notes_on_the_results": {"notes": ["Within 1.5 eV of the Fermi level the density of states, per eV and atom and averaged over about 0.1 eV, is highest (1.77) at +1.15 eV. Within 1.5 eV of the Fermi level it is lowest (0.34) at +0.15 eV.", "The remaining notes are on the crystal's structure and ground state.", "DFT often gives a metal weak moments that the real one lacks, so this one's may not be real."]}, "run_times": {"this_property": ["Our DFT code, r²SCAN single point with density of states (16 atoms, 147 k-points, 676-point k-mesh for the density of states, spin-polarised): 95 s on 16 vCPUs (AMD EPYC)."]}}